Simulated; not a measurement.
{"formula": "Ba3WO6", "space_group": "P-1", "property": "refractive index and optical absorption", "method": {"name": "r²SCAN by independent particles, moved to HSE06's gap, without excitons, local fields, phonons or spin–orbit coupling", "program": "dft", "known_error": "In our tests on 54 crystals with direct gaps over 1.2 eV, it missed the refractive index measured below the gap by 3% on average, while Abbe numbers were about a quarter too high, and absorption near the edge was often only half the measured."}, "notes": ["If p, d or f levels of W form a band edge, spin–orbit coupling mixes them, which can brighten a weak or forbidden transition, though not one that parity forbids, and can shrink the spread between polarisations.", "The onsets share the error of HSE06's gap. In our tests on 35 oxides of early transition metals to which it gave over 4 eV, HSE06's gap was always wider than the measured one, mostly an edge of absorption, by 1.0 eV on average.", "The remaining notes are on the crystal's structure and ground state.", "In a wide-gap oxide of Ti, V, Nb, Ta, Mo or W, the gap in r²SCAN is typically 0 to 15% below the measured edge of absorption, by our tests."], "structure": {"cell": {"a": 6.063, "b": 6.54, "c": 8.786, "alpha": 93.57, "beta": 90.07, "gamma": 90.28}, "sites": [["Ba", "2i", 0.2461, 0.2056, 0.2422], ["Ba", "2i", 0.2461, 0.7226, 0.4989], ["Ba", "2i", 0.2488, 0.6782, 0.0348], ["W", "2i", 0.2541, 0.2776, 0.7358], ["O", "2i", 0.0042, 0.4679, 0.7291], ["O", "2i", 0.069, 0.0519, 0.6858], ["O", "2i", 0.1975, 0.2668, 0.9531], ["O", "2i", 0.3074, 0.3223, 0.5255], ["O", "2i", 0.4427, 0.5228, 0.7912], ["O", "2i", 0.4832, 0.8803, 0.2571]], "relaxed_in": "r²SCAN", "starting_structure": "a calculated one from the Materials Project"}, "values": {"refractive_index_at_long_wavelengths": 2.01, "electronic_permittivity": 4.05, "refractive_index_at_589_nm": 2.06, "refractive_index_at_589_nm_by_polarisation": {"at 28° from b": 2.05, "at 14° from a": 2.07, "at 31° from c": 2.07}, "birefringence_at_long_wavelengths": 0.02, "birefringence_at_589_nm": 0.021, "abbe_number": 27, "onset_of_direct_absorption_at_1_per_μm_eV": 4.63, "onset_above_band_gap_eV": 0.35, "onset_of_direct_absorption_at_10_per_μm_eV": 5.02, "direct_absorption_at_589_nm_per_μm": 0, "efficiency_of_an_ideal_solar_cell_0.5_μm_thick_by_direct_absorption_percent": 0.0}, "ground_state": {"method": "r²SCAN", "program": "dft", "energy_above_hull_meV_per_atom": 37, "magnetic_order": "none"}, "notes_on_the_results": {"notes": ["Every transition is moved up by 0.99 eV, which makes the least direct gap 4.35 eV, as in HSE06. The band gap in HSE06 is 4.28 eV, and without phonons nothing is absorbed between the two.", "The transition across r²SCAN's least direct gap, at Γ, is forbidden or nearly so: its Kane energy 2|p|²/m is under 0.01 eV. The first transition at that point whose mean Kane energy is 1 eV or more lies 1.03 eV higher.", "Some polarisation reaches 1 per μm at 4.59 eV, and at 4.71 eV all of them do, a spread of 0.12 eV. The first polarisation lies at 13° from a and the last at 18° from b, 78° apart.", "Up to 11 eV, the mean ε₂, smoothed, has peaks of 6.8 at 5.9 eV and 3.0 at 7.2 eV.", "The remaining notes are on the crystal's structure and ground state.", "The crystal's relaxation began in space group P1 with 20 atoms in the primitive cell, and ended within 0.03 Å of the higher symmetry of space group P-1.", "The crystal lies 37 meV per atom above another structure of this formula, one built by analogy with a form of Sr₃WO₆, in space group P1."]}, "run_times": {"this_property": ["HSE06 single point with band energies (20 atoms, 18 k-points, bands at 9 k-points): 53 s on 16 vCPUs (AMD EPYC).", "r²SCAN single point with independent-particle optics, 2 runs (20 atoms, 60 k-points): 27 s (1 k-point for the optics, 75 empty bands) and 9.0 min (110 empty bands) on 16 vCPUs (AMD EPYC).", "Together these used 2.8 vCPU-hours."]}}